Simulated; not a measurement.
{"formula": "Li2(OH)I", "space_group": "Pnma", "property": "point defect", "of": {"defect": "Se on I's site"}, "method": {"name": "r²SCAN supercell at one k-point, searched from several starting structures in PBEsol, corrected for its size, and set against HSE06's band edges", "program": "VASP 6.6.1, with our DFT code for the band edges and the permittivity, and pydefect 0.10.1 for the correction", "known_error": "Twenty-four acceptors' levels were 0.26 eV from measured ones on average, and mostly too deep; formation energies were 0.5 eV off for Schottky and Frenkel pairs, nearly all in halides, and a like calculation of neutral oxygen vacancies was 0.8 eV off."}, "notes": ["Charges from +3 to −1 were calculated, in a supercell of 80 atoms whose images lie 12.3 Å apart. There, at one mean-value k-point, away from Γ, VASP relaxed 16 defect structures with PBEsol, and then, with r²SCAN, the best at each charge that the defect held. A relaxation stops, often at its first step in the second functional, once it is predicted to gain under 4 meV more in the first or 8 meV in the second, and that gain is counted. One that runs out of steps may have up to 50 meV left. The size correction (after Kumagai and Oba) uses a static permittivity of 4.3 to 5.0 by axis.", "The band edges are HSE06's, by our DFT code, 5.4 eV apart. Aligned by the mean electrostatic potential, HSE06's valence-band top lies 0.39 eV below r²SCAN's, and its conduction-band bottom 0.08 eV above r²SCAN's, whose gap is 4.97 eV with the supercell's settings. These values leave out spin–orbit coupling, which narrows the ground state's gap by 0.24 eV. Unless it is said below, a deep level stays put while those edges move, so its depth changes by that edge's shift.", "Only the nearest neighbours are listed, so longer bonds may be left out.", "The remaining notes are on the crystal's structure and ground state.", "The gap in r²SCAN is typically 20 to 30% too narrow, by our tests.", "With spin–orbit coupling a gap in r²SCAN is usually too narrow, so it needn't be nearer the real one than the gap without."], "caution": "Some of these results are doubtful; see the notes after them.", "values": {"stable_charges": null, "transition_levels": null, "formation_energy_with_fermi_level_at_valence_band_top_eV": null, "formation_energy_with_fermi_level_in_mid_gap_eV": null}, "structure": {"cell": {"a": 10.335, "b": 5.556, "c": 6.664}, "sites": [["Li", "8d", 0.1095, 0.0004, 0.061], ["O", "4c", 0.4804, 0.25, 0.4177], ["H", "4c", 0.4499, 0.25, 0.2804], ["I", "4c", 0.3258, 0.25, 0.9154]], "relaxed_in": "r²SCAN", "starting_structure": "a calculated one from the Materials Project"}, "ground_state": {"method": "r²SCAN", "program": "our DFT code", "energy_above_hull_meV_per_atom": 0, "magnetic_order": "none"}, "notes_on_the_results": {"notes": ["The defect's levels aren't settled, since at a charge of +3 the whole cell rearranged.", "The study goes on without counting those runs of the defect, so none of the numbers below is settled. That leaves no calculated state at a charge of +3, though one there may be stable. It may lie far lower, so any formation energy below may be far too high, and any charge beyond those that were calculated is a guess. As the Fermi level rises through the gap, the defect's charge goes from +1 to 0, then −1. (+1/0) lies 1.17 eV above the valence-band top and 4.28 eV below the conduction-band bottom. (0/−1) lies 2.31 eV above the valence-band top and 3.13 eV below the conduction-band bottom.", "At a charge of −1, it has 4 Li at 2.48 Å and 1 H at 2.47 Å, where I had 1 H at 2.75 Å and 4 Li at 2.81 Å. At a charge of 0, with one unpaired electron and 90% of the atoms' spin on one Se, it has 4 Li at 2.58 to 2.61 Å, where I had 1 H at 2.75 Å and 4 Li at 2.81 Å (of which 1 H is now 3.21 Å away), and lies 0.5 Å off the site. At a charge of +1, it has 4 Li at 2.51 to 2.76 Å and 1 I at 2.57 Å, where I had 1 H at 2.75 Å and 4 Li at 2.81 Å (of which 1 H is now 3.35 Å away), and lies 0.6 Å off the site, and one I atom has moved 1.6 Å towards the defect's site.", "Formation energy, not settled: 1.19 eV with the Fermi level in mid-gap (0.43 eV at the valence-band top and −1.54 eV at the conduction-band bottom), under the conditions of growth that favour the defect most, with chemical potentials, counted from the elements at 0 K, of −0.77 eV for Se and −1.06 eV for I, in equilibrium with I₂ gas at 1000 K and 1 bar, solid Li₄(OH)₃I (structure by analogy) and solid Li₂Se from the Materials Project. Where the energy is below zero, the defect would form until it had moved the Fermi level.", "At a charge of 0 the defect can capture an electron from the conduction-band bottom, which frees 3.13 eV. Its luminescence isn't settled, since its levels aren't, so these numbers are only for information. The atoms then move, by 6.6 amu^½ Å in mass-weighted distance, and give 0.84 eV to phonons, so the emission peaks at 2.30 eV. Of that relaxation, 0.28 eV is the correction for the cell's size, mostly for the ions' polarisation beyond it. The motion and its forces are only those within the cell. By the forces that set off that motion, the phonons' mean energy is 58 meV, and so the Huang–Rhys factor is 14. That makes the band 0.52 eV wide at half its height in the cold, and 0.58 eV at 300 K. The two states' parabolas cross 1.6 eV up, which is the classical barrier to capture without light. Any error in HSE06's gap passes into these energies.", "At a charge of +3 and +1 at least one starting structure didn't settle, or rearranged the whole cell, and is left out.", "These further numbers aren't settled. A state at a charge of +3 isn't counted, since the whole cell rearranged. If it is counted, then by r²SCAN's own states, at +3, +2, +1, 0 and −1, the uncounted state at a charge of +3 misses being stable by 0.40 eV.", "The remaining notes are on the crystal's structure and ground state.", "The competing phase LiI in space group P6_3mc has its ions in tetrahedra, and isn't the usual form, which is rock salt."]}, "run_times": {"this_property": ["Our DFT code, r²SCAN single point (20 atoms, 24 k-points): 11 s on 4 vCPUs (AMD EPYC).", "Our DFT code, HSE06 single point with band energies (20 atoms, 18 k-points, bands at 2 k-points): 52 s on 16 vCPUs (AMD EPYC).", "Our DFT code, r²SCAN single point with band energies (20 atoms, 64 k-points, bands at 4 k-points): 17 s on 4 vCPUs (AMD EPYC).", "Our DFT code, r²SCAN DFPT Γ-point phonons, permittivity and Born charges with their ground state (20 atoms, 24 k-points, further k-points of its own for the field's response): 28 s on 16 vCPUs (AMD EPYC).", "pydefect, finite-size charge corrections, 20 runs: 2 to 4 s each on 4 vCPUs (Intel Xeon), summing to 50 s.", "Its runs, timed or not, include those on the perfect crystal, and any on an element, but not those behind its hull of competing phases."]}}